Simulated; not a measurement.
{"formula": "La3Cu2Zn9", "space_group": "Immm", "property": "optical response and colour of a metal", "method": {"name": "r²SCAN", "program": "dft", "known_error": "In our tests on 21 metals, its reflectance near 633 nm missed the measured one by 4 percentage points in the median, but by 19 to 28 in copper, TiN and AuAl₂, and in an earlier test by 38 in VN."}, "notes": ["The spectrum is that of independent particles, without local fields or spin–orbit coupling. The free electrons' damping isn't calculated, but taken as 0.1 eV. The transitions between bands are smeared by 0.1 eV, and their lifetimes, which would smooth peaks and dips, are left out.", "A reflectance is a flat surface's at normal incidence, and the colour is that of its mirror reflection in daylight. They and ε are means over polarisations. The film is free-standing and has that mean ε, and the sunlight is AM1.5G. The sphere is far smaller than the wavelength, and a value for a range is a mean over photon energy.", "r²SCAN misplaces the f levels of La, so the transitions from or to them are unreliable.", "The lowest plasmon is taken as the first energy at which ε₁ rises through zero with an ε₂ under 2, or under 5 if that zero is sharp. The strongest peak of energy loss can lie far higher. Over 8 eV ε₁ often grazes zero, so the plasmon can be many eV wide, and another zero could have counted. Its energy hasn't been tested against measurement."], "structure": {"cell": {"a": 4.445, "b": 8.984, "c": 13.141}, "sites": [["La", "2a", 0, 0, 0], ["La", "4i", 0, 0, 0.3004], ["Cu", "4h", 0, 0.1906, 0.5], ["Zn", "2d", 0.5, 0, 0.5], ["Zn", "8l", 0, 0.2852, 0.1285], ["Zn", "8l", 0, 0.3552, 0.3419]], "relaxed_in": "r²SCAN", "starting_structure": "a calculated one from the Alexandria database"}, "values": {"unscreened_plasma_energy_of_free_electrons_eV": 3.16, "least_unscreened_plasma_energy_over_polarisations_eV": 2.8, "polarisation_of_plasmon_and_onset": "along a", "lowest_plasmon_eV": 12.64, "interband_onset_eV": null, "reflectance_percent": {"450 nm": 63, "550 nm": 62, "633 nm": 63, "650 nm": 64}, "permittivity_at_633_nm": {"ε1": -8.9, "ε2": 20}, "interband_ε2": {"0.5 eV": 99, "0.75 eV": 75, "1 eV": 50, "1.25 eV": 33, "1.5 eV": 28, "2 eV": 20, "3 eV": 8.7, "5 eV": 7.8}, "plasmonic_quality_−ε1/ε2_at_633_nm": 0.44, "colour_CIELAB": {"L*": 83, "a*": 1, "b*": 0, "C*": 1}, "sunlight_absorbed_by_an_opaque_piece_percent": 33, "daylight_through_a_10_nm_film_percent": 23, "width_of_hyperbolic_range_eV": 0.0, "absorption_of_a_small_sphere_in_water_um2_per_um3": {"400 to 700 nm": 18, "700 to 1350 nm": 4.2}, "mean_interband_ε2_from_800_to_2500_nm": 54}, "ground_state": {"method": "r²SCAN", "program": "dft", "energy_above_hull_meV_per_atom": 45, "magnetic_order": "none"}, "notes_on_the_results": {"notes": ["The free electrons' plasma energy is 3.16 eV (3.7 along a, 2.8 along b and 2.8 along c). The plasmon is given for light polarised along a, where the crystal conducts best. That polarisation's ε₁ first rises through zero at 4.14 eV, but with an ε₂ of 6.3 that is too damped to count as a plasmon. The lowest zero that is sharp, or has little loss, is the plasmon at 12.64 eV.", "Up to 8 eV, the mean ε₂ of the transitions between bands has a local peak of 8.9 at 4.8 eV. For light polarised along a, the ε₂ of the transitions between bands is already over 1 at 0.3 eV, the lowest energy that is looked at, so no onset is given. A clear window, in which it stays under 1 just above the plasmon, is looked for only where the plasmon lies under 5 eV.", "At 633 nm, depending on the polarisation, it reflects 60% along a, 66% along b and 65% along c, a contrast of 6 points.", "The absorption of a small sphere of it in water has no strong, clear peak between 0.5 and 5 eV, but rises to 70 μm² per μm³ by 5 eV. The sphere's plasmon needs ε₁ near −3.5 and a small ε₂.", "From 4.14 eV to 4.72 eV, ε₁ is negative for one polarisation and positive for another, and that is the widest of several such stretches. But to count as hyperbolic it has to be larger in size than ε₂ in both, and no such range is 0.05 eV wide. Within that stretch it comes nearest at 4.40 eV, where ε is 2.4 + 7.7i along a, −2.1 + 6.7i along b and −1.0 + 6.7i along c."]}, "run_times": {"this_property": ["r²SCAN single point with independent-particle optics (14 atoms, 288 k-points, 144-point k-mesh for the optics, 204 bands, k·p interpolation between the k-points): 51 s on 16 vCPUs (AMD EPYC)."]}}